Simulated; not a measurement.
{"stack_from_the_bottom_up": "Mo(110) | Al3Ta(112)", "subject": "The electrical resistance and the adhesion of a clean, sharp join of two conductors, as at the floor of a via in a chip's wiring.", "series": ["Sharp joins with Mo(110) (what changes is the other conductor, and with it the match of the lattices)", "Sharp joins with Al3Ta(112) (what changes is the other conductor, and with it the match of the lattices)"], "method": {"structure": "Plane-wave PAW r²SCAN in our DFT code, at 0 K, with a smooth cutoff centred on 450 eV and no spin–orbit coupling. The slab has 120 atoms and 83 Å², with vacuum beyond it and a dipole correction. Its crystals share one plane lattice, at which each bulk was relaxed along the normal. Each lead's outer planes keep that bulk's spacing, and the upper ones move as one block. The rest was relaxed with 10 k-points in the plane and 0.2 eV of Gaussian smearing, without spin.", "search": "The learned potentials PET-MAD-XS and PET-MAD proposed forms, in 495 relaxations and short anneals. Those varied each crystal's translation and twin, and the number of each lead's atoms at its face (by whole formula units), which come from or go to its bulk. 2 of 2 independent searches ended within 0.01 J/m² of PET-MAD's lowest. r²SCAN relaxed 4 forms, and the lowest that kept both leads' crystals whole is given. The faces, their terminations and orientation, and the repeat were chosen, and not searched. The interfaces were kept sharp, so mixing and reaction weren't tried.", "resistance": "Landauer transmission at zero bias between two semi-infinite perfect crystals, from plane-wave PAW DFT in our DFT code, in r²SCAN, PBEsol, LAK (the meta-GGA of Lebeda, Aschebrock and Kümmel) and PBEsol+SOC (with spin–orbit coupling), all on one structure. The junction's potential comes from a slab of 240 atoms, with about 15 Å or more of each crystal, k-points that span 57 Å or more, Fermi–Dirac occupations at 300 K and no search for lower electronic states. Each crystal's potential comes from a bulk run of its own. The plane waves fade out smoothly around 450 eV in r²SCAN, 300 eV in PBEsol, 570 eV in LAK and 300 eV in PBEsol+SOC. The conductance per area, G, is averaged over the electrons' energies at 300 K, with the atoms at rest, and is summed over 56 inequivalent k-points in r²SCAN, on a fixed mesh of 18×6. With G₁ and G₂ the perfect crystals' ballistic conductances, the specific resistance is 1/G − (1/G₁ + 1/G₂)/2, a formula that takes the arriving electrons' directions to be randomised. 1 fΩ m² is 10⁻¹⁵ Ω m².", "adhesion": "The work of adhesion parts two materials. A bare lead is left with a perfect, pure face, for which any atoms come from or go to its bulk. Each half keeps the stack's plane lattice, and was shaken and relaxed by r²SCAN, with no search for reconstructions. The energies are single points with 22 k-points and 0.15 eV of smearing, extrapolated to none, each with a search for lower electronic states, which tries other magnetic orders in r²SCAN only. PBEsol and RPBE use r²SCAN's structures, scaled evenly to their own mean volume of the two leads."}, "checks_and_errors": {"resistance": "This method missed its lab check. On sharp joins of 27 pairs of elemental metals, the main method differed from the resistances measured in cold, mostly sputtered multilayers by a factor of 1.8 on average, with 16 too high, and several off by over threefold. A magnet counted by a quarter of the sum of its two spins' resistances. Without the 4 pairs that mix most in those samples the mean factor was 1.6. Where two pairs' measurements differ by over 75%, it ordered them rightly 83% of the time. Through a layer of h-BN it was many orders of magnitude under the one measurement, whose transferred sheet may not have been in clean contact. We found no usable measurement for a conducting liner, a residue or a compound's join. As a second code, SIESTA with TBtrans repeated 88 of our smaller junctions in PBEsol, on the same structures and by the same formula. Of those, 53 had a liner or residue, and 81 were drawn at random. It gave no result on 2 more. It hadn't finished 2 more. Our DFT code's whole resistance differed from SIESTA's by a median 1.9%, and by at most 17%.", "adhesion": "Works of adhesion missed our lab check, on 12 similar pairs, nearly all with Cu. Clean cells at 0 K differed from the measurements, most of which were made hot, by 99% of their size on average (10 too high).", "our_tests_of_these_stacks": "In 12 stacks, longer leads with refined k-points moved the resistance by under 4%, but by 9% through graphene. In eight, denser k-points moved the work by under 1%. Relaxing 4 Å more of each lead moved the work by up to 3%, and the resistance by up to 4% in six joins and by 5, 9 and 21% through three crystalline films. In 12 joins drawn at random, a search of twice the effort from another seed found a form over 0.01 J/m² lower once, by 0.02 J/m². Another orientation can change both values far more. ", "limits": "A real join is often rough, mixed or contaminated. A small repeat has no widely spaced misfit dislocations, and fixes the crystals' orientation and strain."}, "layers_in_r²SCAN": {"lower Mo": {"crystal": "bcc", "surface_cells": 12, "principal_strains_in_the_plane_percent": [-0.3, -1.0], "strain_along_the_normal_percent": 0.6}, "upper Al3Ta": {"crystal": "D022", "surface_cells": 3, "principal_strains_in_the_plane_percent": [1.0, 0.3], "strain_along_the_normal_percent": -0.3, "least_angle_between_its_closest_rows_and_those_of_the_crystal_below_deg": 0}, "atoms_added_to_the_lower_and_the_upper_lead's_perfect_face": [0, 0]}, "resistance": {"by_method": {"r²SCAN": {"specific_resistance_fOhm_m2": 7.16, "conductance_per_fOhm_m2": 0.08812, "perfect_crystal's_ballistic_conductance_per_fOhm_m2": {"lower Mo": 1.17, "upper Al3Ta": 0.133}, "percent_of_channels_reflected": {"lower Mo": 92.5, "upper Al3Ta": 33.8}, "percent_that_must_reflect_for_want_of_a_channel_at_the_same_wavevector_of_this_cell": {"lower Mo": 89.0, "upper Al3Ta": 2.0}, "change_in_the_resistance_on_every_other_k_point_percent": 2.1}, "PBEsol": {"specific_resistance_fOhm_m2": 6.63, "conductance_per_fOhm_m2": 0.09475, "perfect_crystal's_ballistic_conductance_per_fOhm_m2": {"lower Mo": 1.22, "upper Al3Ta": 0.142}, "percent_of_channels_reflected": {"lower Mo": 92.2, "upper Al3Ta": 33.3}, "percent_that_must_reflect_for_want_of_a_channel_at_the_same_wavevector_of_this_cell": {"lower Mo": 89.0, "upper Al3Ta": 2.0}, "change_in_the_resistance_on_every_other_k_point_percent": 0.9}, "LAK": {"specific_resistance_fOhm_m2": 6.79, "conductance_per_fOhm_m2": 0.09314, "perfect_crystal's_ballistic_conductance_per_fOhm_m2": {"lower Mo": 1.12, "upper Al3Ta": 0.143}, "percent_of_channels_reflected": {"lower Mo": 91.6, "upper Al3Ta": 34.8}, "percent_that_must_reflect_for_want_of_a_channel_at_the_same_wavevector_of_this_cell": {"lower Mo": 87.0, "upper Al3Ta": 0.0}, "change_in_the_resistance_on_every_other_k_point_percent": 1.0}, "PBEsol+SOC": {"specific_resistance_fOhm_m2": 9.22, "conductance_per_fOhm_m2": 0.07011, "perfect_crystal's_ballistic_conductance_per_fOhm_m2": {"lower Mo": 1.2, "upper Al3Ta": 0.108}, "percent_of_channels_reflected": {"lower Mo": 94.2, "upper Al3Ta": 35.2}, "percent_that_must_reflect_for_want_of_a_channel_at_the_same_wavevector_of_this_cell": {"lower Mo": 91.0, "upper Al3Ta": 0.0}, "change_in_the_resistance_on_every_other_k_point_percent": -2.0}}, "range_across_methods_as_percent_of_their_mean": 34.9, "what_it_adds_to_a_via_of_10_by_10_nm_in_r²SCAN_ohm": 71.6, "specific_resistance_if_the_join_scattered_every_electron_at_random_from_r²SCAN's_leads_fOhm_m2": 4.18}, "adhesion": {"lower Mo | upper Al3Ta": {"work_of_adhesion_J_m2": {"r²SCAN": 4.3, "PBEsol": 4.46, "RPBE": 3.71}, "work_functions_of_the_parted_faces_in_r²SCAN_eV": {"lower half": 4.56, "upper half": 4.37}}}, "with_copper_for_comparison": {"Cu(111) | Mo(110)": {"specific_resistance_fOhm_m2": {"r²SCAN": 1.46, "PBEsol": 1.39, "LAK": 1.53}, "work_of_adhesion_J_m2": {"r²SCAN": 3.58, "PBEsol": 3.82, "RPBE": 2.85}}, "Cu(111) | Al3Ta(112)": {"specific_resistance_fOhm_m2": {"r²SCAN": 6.24, "PBEsol": 5.88, "LAK": 6.04, "PBEsol+SOC": 7.74}, "work_of_adhesion_J_m2": {"r²SCAN": 2.91, "PBEsol": 3.08, "RPBE": 2.29}}}, "bonds_and_charges_in_r²SCAN": {"lower Mo | upper Al3Ta": {"spacing_of_the_two_first_layers_A": 2.27, "their_ranges_of_heights_A": [0.14, 0.24], "pairs_of_the_two_materials": {"Mo-Al": {"shortest_A": 2.62, "within_3.19_A": {"per_nm2": 30.1, "mean_A": 2.8}}, "Mo-Ta": {"shortest_A": 2.7, "within_3.48_A": {"per_nm2": 13.2, "mean_A": 2.99}}}, "atoms_at_the_interface": {"lower Mo": {"Mo": {"atoms": 12, "mean_bader_charge_e": -0.27}}, "upper Al3Ta": {"Ta": {"atoms": 3, "mean_bader_charge_e": -0.59}, "Al": {"atoms": 9, "mean_bader_charge_e": 0.53}}}}, "the leads' deeper relaxed planes": {"lower Mo": {"Mo": {"atoms": 24, "mean_bader_charge_e": 0.01}}, "upper Al3Ta": {"Ta": {"atoms": 6, "mean_bader_charge_e": -1.1}, "Al": {"atoms": 18, "mean_bader_charge_e": 0.36}}}, "net_bader_charge_e_per_nm2": {"lower Mo": -3.7, "upper Al3Ta": 3.7}}, "notes": ["In r²SCAN, PBEsol, LAK and PBEsol+SOC: a crystal has few channels. "], "structure": {"about": "The relaxed slab. Its first 24 atoms and its next 24 are perfect crystal, which the lower and the upper lead continue.", "cell_A": [[5.4406, 0.0, 0.0], [0.0, 15.2829, 0.0], [0.0, 0.0, 34.0]], "atoms_A": [["Mo", 3.627, 5.094, 8.74], ["Mo", 2.72, 7.641, 8.74], ["Mo", 1.814, 10.189, 8.74], ["Mo", 0.907, 12.736, 8.74], ["Mo", 0.0, 0.0, 8.74], ["Mo", 4.534, 2.547, 8.74], ["Mo", 0.907, 5.094, 8.74], ["Mo", 0.0, 7.641, 8.74], ["Mo", 4.534, 10.189, 8.74], ["Mo", 3.627, 12.736, 8.74], ["Mo", 2.72, 0.0, 8.74], ["Mo", 1.814, 2.547, 8.74], ["Mo", 4.534, 6.368, 6.5], ["Mo", 3.627, 8.915, 6.5], ["Mo", 2.72, 11.462, 6.5], ["Mo", 1.814, 14.009, 6.5], ["Mo", 0.907, 1.274, 6.5], ["Mo", 0.0, 3.821, 6.5], ["Mo", 1.814, 6.368, 6.5], ["Mo", 0.907, 8.915, 6.5], ["Mo", 0.0, 11.462, 6.5], ["Mo", 4.534, 14.009, 6.5], ["Mo", 3.627, 1.274, 6.5], ["Mo", 2.72, 3.821, 6.5], ["Ta", 2.948, 3.283, 24.626], ["Ta", 2.948, 8.377, 24.626], ["Ta", 2.948, 13.471, 24.626], ["Al", 0.228, 3.283, 24.626], ["Al", 0.228, 8.377, 24.626], ["Al", 0.228, 13.471, 24.626], ["Al", 4.31, 5.83, 24.626], ["Al", 4.31, 10.924, 24.626], ["Al", 4.31, 0.736, 24.626], ["Al", 1.586, 5.83, 24.626], ["Al", 1.586, 10.924, 24.626], ["Al", 1.586, 0.736, 24.626], ["Ta", 0.228, 1.809, 26.906], ["Ta", 0.228, 6.903, 26.906], ["Ta", 0.228, 11.998, 26.906], ["Al", 2.948, 1.809, 26.906], ["Al", 2.948, 6.903, 26.906], ["Al", 2.948, 11.998, 26.906], ["Al", 1.59, 4.356, 26.906], ["Al", 1.59, 9.451, 26.906], ["Al", 1.59, 14.545, 26.906], ["Al", 4.306, 4.356, 26.906], ["Al", 4.306, 9.451, 26.906], ["Al", 4.306, 14.545, 26.906], ["Mo", 0.928, 1.251, 15.478], ["Mo", 0.031, 3.893, 15.423], ["Mo", 4.538, 6.396, 15.433], ["Mo", 3.631, 8.929, 15.433], ["Mo", 2.663, 11.423, 15.406], ["Mo", 1.798, 14.004, 15.485], ["Mo", 3.686, 1.269, 15.447], ["Mo", 2.751, 3.851, 15.522], ["Mo", 1.838, 6.372, 15.381], ["Mo", 0.912, 8.893, 15.474], ["Mo", 5.406, 11.444, 15.473], ["Mo", 4.491, 13.999, 15.432], ["Mo", 1.826, 2.546, 13.239], ["Mo", 0.913, 5.093, 13.214], ["Mo", 0.002, 7.642, 13.203], ["Mo", 4.543, 10.183, 13.221], ["Mo", 3.618, 12.733, 13.227], ["Mo", 2.714, -0.003, 13.21], ["Mo", 4.544, 2.539, 13.242], ["Mo", 3.63, 5.087, 13.206], ["Mo", 2.724, 7.647, 13.203], ["Mo", 1.805, 10.196, 13.224], ["Mo", 0.889, 12.743, 13.224], ["Mo", 0.01, -0.005, 13.219], ["Mo", 2.726, 3.814, 10.989], ["Mo", 1.814, 6.368, 10.976], ["Mo", 0.906, 8.916, 10.973], ["Mo", -0.003, 11.466, 10.979], ["Mo", 4.535, 14.01, 10.986], ["Mo", 3.624, 1.272, 10.989], ["Mo", 0.008, 3.815, 10.982], ["Mo", 4.537, 6.366, 10.976], ["Mo", 3.629, 8.919, 10.985], ["Mo", 2.716, 11.463, 10.991], ["Mo", 1.815, 14.008, 10.984], ["Mo", 0.903, 1.277, 10.986], ["Ta", 0.133, 7.589, 17.751], ["Ta", 0.496, 12.759, 17.768], ["Ta", 0.112, 2.535, 17.822], ["Al", 2.854, 7.563, 17.578], ["Al", 3.214, 12.828, 17.616], ["Al", 2.833, 2.501, 17.766], ["Al", 1.683, 10.213, 17.688], ["Al", 1.704, 0.079, 17.81], ["Al", 1.402, 5.046, 17.7], ["Al", 4.401, 10.226, 17.688], ["Al", 4.455, 0.045, 17.77], ["Al", 4.117, 5.057, 17.721], ["Ta", 2.903, 6.202, 20.033], ["Ta", 2.975, 11.305, 20.001], ["Ta", 2.963, 1.092, 20.086], ["Al", 0.179, 6.152, 20.027], ["Al", 0.258, 11.262, 20.017], ["Al", 0.242, 1.076, 20.072], ["Al", 4.278, 8.75, 20.013], ["Al", 4.368, 13.844, 20.066], ["Al", 4.263, 3.643, 20.063], ["Al", 1.566, 8.729, 20.016], ["Al", 1.653, 13.85, 20.074], ["Al", 1.551, 3.651, 20.065], ["Ta", 0.212, 4.737, 22.331], ["Ta", 0.225, 9.83, 22.313], ["Ta", 0.244, 14.916, 22.34], ["Al", 2.931, 4.75, 22.344], ["Al", 2.946, 9.829, 22.318], ["Al", 2.965, 14.921, 22.359], ["Al", 1.571, 7.286, 22.323], ["Al", 1.597, 12.366, 22.336], ["Al", 1.588, 2.194, 22.35], ["Al", 4.295, 7.288, 22.324], ["Al", 4.32, 12.369, 22.329], ["Al", 4.314, 2.192, 22.35]]}, "run_times": ["r²SCAN relaxation of a bulk crystal, in our DFT code (1 atoms): 4 s on 8 vCPUs (AMD EPYC).", "r²SCAN relaxation of a bulk crystal, in our DFT code (4 atoms): 18 s on 16 vCPUs (AMD EPYC).", "r²SCAN relaxation of the bulk crystals on their common plane lattice, in our DFT code (4 atoms): 63 s on 16 vCPUs (Intel Xeon).", "search for the stack's forms with the learned potentials PET-MAD-XS and PET-MAD, 2 runs (120 atoms): 606 to 736 s each on 16 vCPUs (Intel Xeon).", "r²SCAN relaxation of the stack, in our DFT code, 4 runs (120 atoms): 554 to 982 s each on 16 vCPUs (AMD EPYC, Intel Xeon).", "r²SCAN single point, in our DFT code (120 atoms): 2,865 s on 32 vCPUs (Intel Xeon).", "r²SCAN relaxation of one of the parted halves, in our DFT code, 2 runs (60 atoms): 77 to 126 s each on 16 vCPUs (Intel Xeon).", "r²SCAN single point, in our DFT code, 2 runs (60 atoms): 521 to 741 s each on 16 vCPUs (AMD EPYC).", "PBEsol relaxation of a bulk crystal, in our DFT code (1 atoms): 6 s on 8 vCPUs (AMD EPYC).", "PBEsol relaxation of a bulk crystal, in our DFT code (4 atoms): 34 s on 16 vCPUs (Intel Xeon).", "PBEsol single point, in our DFT code, 2 runs (60 atoms): 155 to 708 s each on 16 vCPUs (AMD EPYC, Intel Xeon).", "RPBE relaxation of a bulk crystal, in our DFT code (1 atoms): 6 s on 8 vCPUs (AMD EPYC).", "RPBE relaxation of a bulk crystal, in our DFT code (4 atoms): 23 s on 16 vCPUs (AMD EPYC).", "RPBE single point, in our DFT code, 2 runs (60 atoms): 227 to 721 s each on 16 vCPUs (Intel Xeon).", "PBEsol single point, in our DFT code (120 atoms): 40 s on one H100.", "RPBE single point, in our DFT code (120 atoms): 45 s on one H100.", "r²SCAN transmission in our DFT code (240 atoms): 131 s on one H100.", "PBEsol transmission in our DFT code (240 atoms): 99 s on one H100.", "LAK transmission in our DFT code (240 atoms): 192 s on one H100.", "PBEsol+SOC transmission in our DFT code (240 atoms): 579 s on one H100."]}